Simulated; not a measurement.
{"formula": "GaAlAs2", "space_group": "I-42d", "property": "point defect", "of": {"defect": "As on Ga's site"}, "method": {"name": "DD-RSH-CAM supercell at one k-point, with the atoms held where r²SCAN left them after a search in PBEsol, and corrected for its size", "program": "VASP 6.6.1, with our DFT code for the band gap and the permittivities, and pydefect 0.10.1 for the correction"}, "notes": ["Charges from +2 to 0 were calculated, in a supercell of 48 atoms whose images lie 10.6 Å apart. There, at one mean-value k-point, away from Γ, VASP relaxed nine defect structures with PBEsol, and then, with r²SCAN, the best at each charge that the defect held. A relaxation stops, often at its first step in the second functional, once it is predicted to gain under 4 meV more in the first or 8 meV in the second, and that gain is counted. One that runs out of steps may have up to 50 meV left. The size correction (after Kumagai and Oba) uses a static permittivity of 11.7.", "Only the nearest neighbours are listed, so longer bonds may be left out.", "The remaining notes are on the crystal's structure and ground state.", "The gap in r²SCAN is typically 20 to 30% too narrow, by our tests."], "caution": "Some of these results are doubtful; see the notes after them.", "values": {"host_band_gap_eV": 2.13, "stable_charges": [2, 1, 0], "further_charges_may_be_stable": true, "transition_levels": [{"charges": "+2/+1", "above_valence_band_eV": 0.61, "below_conduction_band_eV": 1.52}, {"charges": "+1/0", "above_valence_band_eV": 1.05, "below_conduction_band_eV": 1.09}]}, "structure": {"cell": {"a": 5.672, "c": 11.349}, "sites": [["Ga", "4a", 0, 0, 0], ["Al", "4b", 0, 0, 0.5], ["As", "8d", 0.2501, 0.25, 0.125]], "relaxed_in": "r²SCAN", "starting_structure": "a calculated one from the Alexandria database"}, "ground_state": {"method": "r²SCAN", "program": "our DFT code", "energy_above_hull_meV_per_atom": 4, "magnetic_order": "none"}, "notes_on_the_results": {"notes": ["VASP then ran DD-RSH-CAM on three of the defect's structures and on the perfect cell, with the atoms held. Those are the states that were stable in r²SCAN or might become so, and the hybrid hasn't tested any other charge. The valence-band top is the perfect cell's highest level, moved by r²SCAN's step from its k-point to the true top, and the gap of 2.1 eV is DD-RSH-CAM's by our DFT code. DD-RSH-CAM's share of exact exchange falls from 100% at short range to 10% at long range, which is the inverse of the crystal's electronic permittivity, and is half way between at 0.4 Å.", "As the Fermi level rises through the gap, the defect's charge goes from +2 to +1, then 0. (+2/+1) lies 0.61 eV above the valence-band top and 1.52 eV below the conduction-band bottom. (+1/0) lies 1.05 eV above the valence-band top and 1.09 eV below the conduction-band bottom. No negative state was found to be stable in the gap.", "Counting from the valence-band top, the study from r²SCAN's energies, in HSE06's gap of 2.1 eV, has (+2/+1) at 0.40 eV; (+1/0) at 0.87 eV. That puts (+2/+1) 1.67 eV and (+1/0) 1.20 eV below HSE06's conduction-band bottom.", "At a charge of +2, it has 4 As at 2.48 Å, where Ga had 4 As at 2.46 Å. At a charge of +1, with one unpaired electron and 81% of the atoms' spin on five As, it has 4 As at 2.54 Å, where Ga had 4 As at 2.46 Å. At a charge of 0, it has 4 As at 2.59 Å, where Ga had 4 As at 2.46 Å.", "No run was made at a negative charge, since the search stops where PBEsol shows no level of the defect's own for more electrons, so such a state isn't ruled out.", "Another form of this crystal is 1 meV per atom lower, so this one may be unstable to a distortion that this supercell can't hold."], "on_the_method": {"known_error": "This sort of defect wasn't checked systematically, but donors' levels deeper than 0.1 eV were 0.4 eV from measured ones on average, and anion vacancies' 0.2 eV."}}, "run_times": {"this_property": ["Our DFT code, r²SCAN DFPT permittivity and Born charges with their ground state (8 atoms, 75 k-points, 7×7×7 k-mesh for the density and further k-points of its own for the field's response): 2.0 min on 4 vCPUs (AMD EPYC).", "Our DFT code, RPA@r²SCAN dielectric matrix at one q-point with its ground state (8 atoms, 4 k-points, 762 empty bands, 150 eV screening cutoff): 14 s on 16 vCPUs (AMD EPYC).", "Our DFT code, DD-RSH-CAM single point (8 atoms, 75 k-points): 30 s on 16 vCPUs (AMD EPYC).", "Our DFT code, DD-RSH-CAM's screened stand-in single point with band energies (8 atoms, 75 k-points, bands at 3 k-points): 57 s on 16 vCPUs (AMD EPYC).", "Our DFT code, r²SCAN single point (8 atoms, 75 k-points): 6 s on 4 vCPUs (AMD EPYC).", "Our DFT code, HSE06 single point with band energies (8 atoms, 75 k-points, bands at 3 k-points): 44 s on 16 vCPUs (AMD EPYC).", "Our DFT code, r²SCAN single point with band energies (8 atoms, 5×5×5 k-mesh, bands at 4 k-points): 7 s on 4 vCPUs (AMD EPYC).", "Our DFT code, r²SCAN DFPT Γ-point phonons, permittivity and Born charges with their ground state (8 atoms, 75 k-points, 7×7×7 k-mesh for the density and further k-points of its own for the field's response): 45 s on 16 vCPUs (AMD EPYC).", "pydefect, finite-size charge corrections, 9 runs: 2 to 3 s each on 4 vCPUs (AMD EPYC), summing to 21 s.", "Its runs, timed or not, include those on the perfect crystal, and the semilocal search for the defect's structures."]}}